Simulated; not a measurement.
{"formula": "Sc2Mn3Rh", "space_group": "P6_3/mmc", "property": "magnetic ground state among collinear orders", "method": {"name": "r²SCAN", "program": "dft", "known_error": "On metals of V to Ni other than oxides and halides in our tests, it told rightly whether a magnet has a net moment or is an antiferromagnet in 82 of 96, made strong magnets' net moments 14% too large on average, and gave moments to 13 of 22 that have no magnetic order. Its competing phases and elements may have used any of our builds. Put on one zero, their energies agreed within 0.13 meV per atom in nine of ten, but about one magnetic run in fifty ended in another state."}, "notes": ["The moments are spins alone, and a site's is that within a sphere whose radius is about 0.4 of its atom's shortest bond.", "Moments that are too large can reverse the polarisation's sign, as they do in iron.", "In our tests r²SCAN made most magnetic metals' net moments too large, a few by over half. A weak moment can be several times too large, and even a large one may not be real.", "r²SCAN's large moments on Mn made several metals' volumes over 5% too large in our tests."], "caution": "Some of these results are doubtful; see the notes after them.", "values": {"magnetic_order": "ferrimagnetic", "kind_of_order_is_decided_in_this_method": true, "net_moment_μB_per_formula_unit": 2.47, "magnetisation_T": 0.29, "site_moments_μB": {"Sc": -0.27, "Mn": [3.35, -3.51], "Rh": 0.14}, "spin_polarisation_at_fermi_level_percent": -20, "list_of_orders": [{"order": "the ground state's order (spins opposed in 2/3 of the Mn–Mn pairs at 2.60 Å, 2/3 at 2.70 Å, 2/3 at 4.46 Å and none at 5.16 Å)", "energy_meV_per_magnetic_atom": -123}, {"order": "spins opposed in 2/3 of the Mn–Mn pairs at 2.60 Å, 2/3 at 2.70 Å, 2/3 at 4.46 Å and 1/3 at 5.16 Å", "energy_meV_per_magnetic_atom": -107}, {"order": "spins opposed in 2/3 of the Mn–Mn pairs at 2.60 Å, 2/3 at 2.70 Å, 1/3 at 4.46 Å and 2/3 at 5.16 Å", "energy_meV_per_magnetic_atom": -96}, {"order": "spins opposed in 2/3 of the Mn–Mn pairs at 2.60 Å, none at 2.70 Å, all at 4.46 Å and 1/3 at 5.16 Å", "energy_meV_per_magnetic_atom": -74}, {"order": "parallel spins on Mn with Sc opposed", "energy_meV_per_magnetic_atom": 0}]}, "structure": {"cell": {"a": 5.165, "c": 8.587}, "sites": [["Sc", "4f", "1/3", "2/3", 0.0623], ["Mn", "6h", 0.8316, 0.6632, 0.25], ["Rh", "2a", 0, 0, 0]], "relaxed_in": "r²SCAN", "starting_structure": "a calculated one from the Alexandria database"}, "ground_state": {"method": "r²SCAN", "program": "dft", "energy_above_hull_meV_per_atom": 45}, "notes_on_the_results": {"notes": ["By their coarse meshes of k-points, the list's energies can be several meV off.", "The polarisation is averaged over about 0.1 eV, and is negative since it favours the minority spin.", "Spins are opposed in 2/3 of the Mn–Mn pairs at 2.56 Å and in 2/3 at 2.61 Å.", "This is the lowest state found from 19 collinear starts. The list's distances and energies, per Mn, are from rougher runs with fewer k-points, on the structure relaxed from parallel spins. With the two compared states relaxed and with the full k-points, this state lies 164 meV per Mn below the state whose large Mn spins are parallel. The list leaves out further states, from −73 up.", "By our own fit to the orders' energies, the Mn–Mn pairs at 2.60 Å favour opposed spins, yet this order has 1/3 of them parallel. So a non-collinear order, which this search leaves out, is likely to be lower.", "In its magnetic order, a distortion strains the crystal by up to 2.8% and shifts atoms by up to 0.02 Å, which is averaged out in the structure that is given."]}}